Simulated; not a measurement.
{"formula": "VPO4·H2O", "space_group": "C2/c", "property": "relaxed structure and formation energy", "method": {"name": "r²SCAN+U (U = 1 eV on V)", "program": "dft", "known_error": "On oxides and halides with a U in our tests, it missed measured formation enthalpies by 0.03 eV per atom and volumes by 1% on average. Its competing phases and elements may have used any of our builds. Put on one zero, their energies agreed within 0.13 meV per atom in nine of ten, but about one magnetic run in fifty ended in another state."}, "notes": ["A learned potential took the relaxation's first steps, and DFT finished it. No distortion of lower symmetry was looked for, except any that an order of spins or orbitals brings, so the crystal may be unstable against one.", "The hull is built from a list of measured and predicted phases of these elements, in the same method. Most of those were relaxed by a learned potential and then loosely by DFT, which in a few left the potential's cell as it was.", "The energies of the metals with a U, and of O₂, F₂ and Cl₂, each have a shift that is fitted to measured formation enthalpies.", "The formation energy leaves out zero-point energy, which matters with so much hydrogen.", "A label such as O1 counts that element's sites, in the structure's order.", "The formation energy is relative to V's fitted energy, H₂ molecules, black P (measured enthalpies usually start from red P or else from white P, which lies higher) and O₂'s fitted energy.", "Our list of phases has no other structure of this formula, so none was compared.", "In our tests on oxides, the gap in r²SCAN with a U missed measured ones by 0.5 eV on average, and was about as often too wide as too narrow.", "r²SCAN+U can choose the wrong magnetic order, or give one to a crystal that really has none."], "caution": "Some of these results are doubtful; see the notes after them.", "structure": {"cell": {"a": 6.667, "b": 7.869, "c": 7.363, "beta": 114.89}, "sites": [["V", "4c", 0.25, 0.25, 0], ["H", "8f", 0.0898, 0.0429, 0.7012], ["P", "4e", 0, 0.42, 0.25], ["O", "4e", 0, 0.8825, 0.25], ["O", "8f", 0.027, 0.3088, 0.0916], ["O", "8f", 0.2083, 0.4676, 0.8495]], "relaxed_in": "r²SCAN+U (U = 1 eV on V)", "before_relaxation": {"source": "a guess, made by putting other elements into another crystal's structure, and relaxing or resizing it with learned potentials", "space_group": "C2/c", "cell": {"a": 6.59, "b": 7.864, "c": 7.37, "beta": 114.23}, "sites": [["V", "4c", 0.25, 0.25, 0], ["H", "8f", 0.0928, 0.0459, 0.702], ["P", "4e", 0, 0.4216, 0.25], ["O", "4e", 0, 0.8791, 0.25], ["O", "8f", 0.0255, 0.3107, 0.0909], ["O", "8f", 0.2092, 0.4664, 0.8471]]}}, "values": {"formation_energy_eV_per_atom": -2.11, "energy_above_hull_meV_per_atom": 0, "band_gap_eV": 1.76, "gap_is_direct": false, "least_direct_gap_eV": 1.79, "density_g_per_cm3": 3.11, "volume_Å3_per_atom": 9.73, "magnetic_order": "ferromagnetic", "kind_of_order_is_decided_in_this_method": true, "net_moment_μB_per_formula_unit": 2.0, "dimensions_of_bonding": 3, "is_polar": false, "nearest_neighbours_Å": {"H–O": 1.01, "P–O": 1.53, "V–O": 1.93}, "neighbours": {"V": "6 O (2 at 1.93, 2 at 1.99 and 2 at 2.16 Å) [VO₆ octahedron, uneven bonds, angles 86 to 94°]", "H": "1 O at 1.01 Å, facing 1 O at 1.65 Å (O–H···O 163°)", "P": "4 O (2 at 1.53 and 2 at 1.55 Å)", "O1": "2 H at 1.01 Å (109° apart) and 2 V at 2.16 Å (V–O–V 122°)", "O2": "1 P at 1.53 Å and 1 V at 1.93 Å (P–O–V 139°)", "O3": "1 P at 1.55 Å and 1 V at 1.99 Å (P–O–V 130°)"}, "shortest_distances_of_other_pairs_Å": {"V–V": 3.79}, "lowest_mixture_of_other_formulas": [{"formula": "VPO4·2H2O", "space_group": "P2_1/c", "share_of_atoms": 0.667, "formation_energy_eV_per_atom": -1.851, "structure_is_from": "the Materials Project"}, {"formula": "VPO4", "space_group": "Cmcm", "share_of_atoms": 0.333, "formation_energy_eV_per_atom": -2.574, "structure_is_from": "the Materials Project"}], "energy_above_that_mixture_meV_per_atom": -18}, "notes_on_the_results": {"notes": ["Through its 6 O, V shares corners with 2 V (V–O–V 122°) and 4 P. Through its 4 O, P shares corners with 4 V.", "The relaxed crystal is itself among the listed phases, one built by analogy with a form of MnH₂PO₅.", "Occupations of the d shells' natural orbitals, out of 1 for each spin, with U = 1 eV on V: V, majority 0.99 × 2, 0.27, 0.18, 0.15 and minority 0.22, 0.16, 0.11, 0.06, 0.05.", "The electrons with a U may settle in several states, and this is the lowest that a search found in this cell.", "The band gap is indirect, from a point near k = (0.67, 0, −0.5) to the zone-boundary point k = (0.5, 0.5, −0.5). Both edges of the gap belong to the majority spin. The least direct gap within one spin lies at the zone-boundary point k = (0.5, 0.5, −0.5). Here k is in the reciprocal axes of the conventional cell."]}, "run_times": {"relaxation_and_ground_state": ["The learned potential PET-OMat, first guess at the structure, which DFT may not use (18 atoms): 8 s on 4 vCPUs (Intel Xeon).", "r²SCAN+U single point, 11 runs: from 10 s (18 atoms, 48 k-points, spin-polarised, light settings) to 27 s (36 atoms, 18 k-points, spin-polarised, light settings) on 4 vCPUs (Intel Xeon), summing to 2.6 min.", "r²SCAN+U single point, 11 runs (spin-polarised): from 7 s (36 atoms, 24 k-points, light settings) to 60 s (36 atoms, 144 k-points) on 16 vCPUs, summing to 3.8 min.", "r²SCAN+U search for the lowest filling of the orbitals, 2 runs (18 atoms, 18 k-points, spin-polarised, light settings): 11 to 32 s each on 4 vCPUs (Intel Xeon).", "r²SCAN+U relaxation (18 atoms, 48 k-points, spin-polarised, 7 steps): 15 s on 16 vCPUs (Intel Xeon).", "r²SCAN+U single point with band energies, 3 runs (18 atoms, 288 k-points, spin-polarised): from 12 s (bands at 11 k-points) to 39 s (bands at 91 k-points) on 16 vCPUs, summing to 78 s.", "Together these used 99 vCPU-minutes."]}}